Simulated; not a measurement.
{"formula": "Ca2YAg3", "space_group": "Cmmm", "property": "Bader charges", "method": {"name": "r²SCAN, with Bader's analysis of the density", "program": "our DFT code", "known_error": "In our tests on over 100 crystals, our DFT code's and VASP's mean charges of an element differed by 0.01 e in the median, and by about 0.3 e at most, in perchlorates, where our DFT code's match a calculation with all the electrons."}, "notes": ["A Bader charge is not an oxidation state: in a salt it's usually smaller, and in an alloy it also counts how the atoms share the space.", "Our own script averages the atoms' charges, and gives any maximum of the density on a bond between two like atoms of a non-metal or metalloid to those atoms.", "Electrons between the atoms, as in an electride, count as an atom's unless the density has a maximum there."], "values": {"mean_charges_e": {"Ca": 1.34, "Y": 1.58, "Ag": -1.42}, "mean_basin_volumes_Å3": {"Ca": 15.0, "Y": 17.4, "Ag": 33.2}}, "structure": {"cell": {"a": 5.176, "b": 15.669, "c": 3.622}, "sites": [["Ca", "4i", 0, 0.3323, 0], ["Y", "2a", 0, 0, 0], ["Ag", "2c", 0.5, 0, 0.5], ["Ag", "4j", 0, 0.1581, 0.5]], "relaxed_in": "r²SCAN", "starting_structure": "a calculated one from the Alexandria database"}, "ground_state": {"method": "r²SCAN", "program": "our DFT code", "energy_above_hull_meV_per_atom": 19, "magnetic_order": "none"}, "run_times": {"this_property": ["Our DFT code, r²SCAN single point with Bader charges (6 atoms, 640 k-points): 16 s on 4 vCPUs (Intel Xeon)."]}}